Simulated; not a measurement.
{"property": "hyperfine couplings of a paramagnetic defect, as ESR and ENDOR would see them", "host": "crystalline InGaZnO₄, with Ga and Zn ordered in rows", "formula": "InGaZnO4", "defect": "Rh on a site of Ga", "symbol": "Rh_Ga", "charge": 1, "spin_S": "1/2", "method": "Every coupling is calculated by DFT, and not measured, in the plane-wave PAW program VASP 6.6.1 (a patched build), with the tensors as in Szász, Hornos, Marsman and Gali (Phys. Rev. B 88, 075202). Each is under its method's name: the screened hybrid HSE06; DD-PBE0, an unscreened hybrid with a share of 1/ε∞ = 0.247 of exact exchange (with ε∞ from r²SCAN in our DFT code); the meta-GGA r²SCAN; or the GGA PBEsol. With less exact exchange a trapped carrier tends to spread further. The cell has 168 sites, on r²SCAN's lattice from our DFT code, with the Γ point alone, a cutoff of 405 eV and the PAW files Ga_d_GW, In_d, O, Rh_sv_GW and Zn_GW. The starting structure and the spin came from an earlier search over sites, shapes and spins, in r²SCAN and HSE06 in our DFT code. HSE06 relaxed it at that spin, aiming at forces under 0.05 eV/Å. Each method was then made self-consistent at that one structure and spin, from HSE06's orbitals. The contact term includes VASP's perturbative term for the core's polarisation at O and Rh, which VASP finds with a GGA's potential in every method. It leaves out the frozen core's polarisation at Ga, In and Zn. The calculation is scalar-relativistic, with no spin–orbit coupling, and so has no g shift and no orbital term. It has no vibrations either. Nuclear spins, moments and abundances are from EasySpin's table, after Stone (IAEA INDC(NDS)-0658 and 0650). For Zn the quadrupole moment is from Stone's later table (INDC(NDS)-0833).", "lab_check": "For transition-metal guests' own nuclei, the method missed its check against 28 measured couplings: HSE06's median error in a coupling's size was 39%, with 8 within 30%. DD-PBE0's was 39%, r²SCAN's 51% and PBEsol's 48%. Even the 16 d³ and d⁵ ions of V to Fe, which have little orbital moment, were all too small in size in HSE06, by 30 to 57%. The 5 d⁷ and d⁸ ions of Co, Ni and Cu, whose orbital term is left out, were all too large, by 15 to 216%. For nuclei other than transition-metal guests' own, the method passed its check against 73 measured couplings of 45 centres: HSE06's median error in a coupling's size was 7%, with 65 within 30%. DD-PBE0's was 7%, r²SCAN's 10% and PBEsol's 19%. HSE06's median error in 16 measured quadrupole couplings' sizes was 8%, and 58 of 71 centres had the point group of their source's model. Signs weren't checked, and many of the measured values were read from abstracts or from others' tables. Another 8 measured centres have no finished calculation.", "known_error": "In tests in HSE06 on a few centres, the largest coupling of the atom with the most spin changed by up to 7% in a cell twice as large (5 centres, in SiC, AlN, Si₃N₄ and HfO₂), by up to 3% with a higher cutoff and finer grids (9 centres), and by under 1% when relaxed further (10). In the first two of those tests, weaker couplings changed by up to 11% and 6%. All of those were at the Γ point. For five more centres in smaller cells of InGaZnO₄, In₂O₃ and ZnO, three of them at a mean-value point, the higher cutoff and finer grids changed none by over 4%. In narrower gaps the spin reaches further, and the errors are larger: for Se⁺ in Si, in PBEsol, 512 sites on a mesh changed the nearest Si's coupling by about 20%, and a weaker one by over a factor of two. Each PAW file was tested on a few small radicals or free ions, against all-electron X2C in PySCF in the same functional, with the coupling's operator by our own code. Each isotope below has VASP's error in a for the worst test with s-like spin, and for the worst with pure p or d spin, whose a comes from polarisation alone, where there was such a test. Those errors are percentages of the all-electron HSE06 value, and a positive one lies on the side away from zero. With p or d spin, much of r²SCAN's and PBEsol's difference from HSE06 in a is this error in the core's treatment, so b and the atoms' spins compare the functionals more fairly. The field gradients weren't tested in that way. Quadrupole couplings of B, Zn, Ga, Ge and In may be somewhat off. Searching 47 defects again, with three times the random moves, found a state that was over 0.1 eV lower at 5 of their 154 stable charges (3%), all in oxides.", "definitions": "Couplings are for H = S·A·I, with the state's whole spin S, and include the sign of the isotope's magnetic moment. The isotropic part a is the contact term. The axial part b is half of the dipolar principal value of largest size, so an axial tensor has a + 2b along its axis and a − b across it. At g = 2, 28.0 MHz splits a line by 1 mT. Vzz is the electric field gradient's principal value of largest size, and η is |Vxx − Vyy|/|Vzz|. In the methods other than HSE06, b and Vzz are from the principal values whose axes lie nearest to HSE06's. An atom's spin is the net spin, in electrons, of all the space that is nearer to it than to any other atom, so a vacancy's is shared among its neighbours. The parts by angular momentum are those within its PAW sphere, which misses much of a diffuse orbital and can take in some of a neighbour's. Places are in Å from the defect's middle. They and the axes are in the Cartesian frame of the primitive cell below. A small v is a vacancy.", "notes": ["Spin lies in the d shell of Rh. Except in high-spin d⁵ and octahedral d³, the missing orbital term can change its couplings by up to a factor of three, or even their sign."], "structure_in_HSE06": {"in_words": "One Rh lies on a 5-fold site of Ga, with 5 O at 1.86 to 2.05 Å.", "atoms_as_element_x_y_z_spin": ["Rh 0.00 0.00 0.00 0.65", "O 1.59 0.93 -0.20 0.11", "O -1.56 1.13 -0.15 0.10", "O 0.19 -1.91 -0.15 0.10", "O 0.03 0.02 1.98 0.00", "O 0.07 0.04 -2.05 -0.01"]}, "spin_on_all_atoms_by_element": {"HSE06": {"Ga": 0.02, "In": 0.0, "O": 0.32, "Rh": 0.65, "Zn": 0.01}, "DD-PBE0": {"Ga": 0.02, "In": 0.0, "O": 0.32, "Rh": 0.65, "Zn": 0.01}, "r²SCAN": {"Ga": 0.02, "In": 0.0, "O": 0.35, "Rh": 0.61, "Zn": 0.02}, "PBEsol": {"Ga": 0.03, "In": 0.0, "O": 0.38, "Rh": 0.57, "Zn": 0.02}}, "isotopes": {"¹⁰³Rh": {"I": "1/2", "γ/2π_MHz/T": -1.348, "natural_abundance_percent": 100.0, "tests_on_radicals": {"with pure d spin": {"all_electron_a_in_HSE06_MHz": 95.3, "VASP's_error_percent": {"HSE06": 2, "r²SCAN": 7, "PBEsol": 1}}}}, "¹⁷O": {"I": "5/2", "γ/2π_MHz/T": -5.774, "Q_barn": -0.0256, "natural_abundance_percent": 0.038, "tests_on_radicals": {"with s-like spin": {"all_electron_a_in_HSE06_MHz": -275, "VASP's_error_percent": {"HSE06": 3, "r²SCAN": 15, "PBEsol": 6}}, "with pure p spin": {"all_electron_a_in_HSE06_MHz": -58.8, "VASP's_error_percent": {"HSE06": 5, "r²SCAN": 69, "PBEsol": 19}}, "VASP's_error_in_b_in_HSE06_percent": 2}}, "⁶⁹Ga": {"I": "3/2", "γ/2π_MHz/T": 10.248, "Q_barn": 0.171, "natural_abundance_percent": 60.108, "tests_on_radicals": {"with s-like spin": {"all_electron_a_in_HSE06_MHz": 1783, "VASP's_error_percent": {"HSE06": -1, "r²SCAN": -3, "PBEsol": 0}}, "with pure p spin": {"all_electron_a_in_HSE06_MHz": -310, "VASP's_error_percent": {"HSE06": 22, "r²SCAN": 31, "PBEsol": 5}}, "VASP's_error_in_b_in_HSE06_percent": -2}}, "⁶⁷Zn": {"I": "5/2", "γ/2π_MHz/T": 2.669, "Q_barn": 0.122, "natural_abundance_percent": 4.1, "tests_on_radicals": {"with s-like spin": {"all_electron_a_in_HSE06_MHz": 577, "VASP's_error_percent": {"HSE06": -2, "r²SCAN": -1, "PBEsol": 0}}, "VASP's_error_in_b_in_HSE06_percent": 3}}, "¹¹⁵In": {"I": "9/2", "γ/2π_MHz/T": 9.386, "Q_barn": 0.77, "natural_abundance_percent": 95.71, "tests_on_radicals": {"with s-like spin": {"all_electron_a_in_HSE06_MHz": 3007, "VASP's_error_percent": {"HSE06": -3, "r²SCAN": 0, "PBEsol": 1}}, "with pure p spin": {"all_electron_a_in_HSE06_MHz": -489, "VASP's_error_percent": {"HSE06": -3, "r²SCAN": 2, "PBEsol": -2}}, "VASP's_error_in_b_in_HSE06_percent": 0}}}, "about_the_shells": "No symmetry was imposed on the runs. The approximate point group has those of the crystal's operations that keep the nearby atoms within 0.07 Å (0.2 Å in a flexible network, if its bonds match), and the main spins and their couplings within 15%, in HSE06 or on a mesh if one was run. Spins and tensors are averaged over it, since the supercell and its k-point often have less symmetry than the defect. Where they split like nuclei by more than that, the group found is too low. A shell is the nuclei of one element that lie about as far from the defect's middle and whose principal values match within about 5% of the largest, by symmetry or by chance. Its values are their mean, and its place, neighbours and axis are those of one of them. Only the defect's own atoms, those with the most spin and the most strongly coupled are given, and none that lies nearly as close to the defect's image in the next cell. The values are for one frozen structure, whose spin can be gathered on fewer atoms than ESR finds. A real centre that hops or tunnels between like distortions shows their average, and one on another of the host's sites may differ.", "approximate_point_group": "Cs", "shells": [{"nucleus": "¹⁰³Rh", "count": 1, "role": "the defect's own and the one with the most spin in HSE06", "place_Å": "0.00 0.00 0.00", "neighbours": "5 O at 1.86 to 2.05 Å", "spin_on_each_atom": {"HSE06": 0.652, "DD-PBE0": 0.652, "r²SCAN": 0.614, "PBEsol": 0.574}, "spin_in_its_sphere_in_HSE06": {"s": 0.001, "p": 0.014, "d": 0.622, "f": 0.001}, "isotropic_a_MHz": {"HSE06": 48.5, "DD-PBE0": 49.9, "r²SCAN": 47.6, "PBEsol": 27.7}, "core's_part_of_a_in_HSE06_MHz": 13.8, "axial_b_MHz": {"HSE06": 24.7, "DD-PBE0": 24.7, "r²SCAN": 21.6, "PBEsol": 22.6}, "principal_values_in_HSE06_MHz": [97.9, 30.2, 17.4], "axis_of_b_in_HSE06": "-0.11 -0.06 0.99"}, {"nucleus": "¹⁷O", "count": 2, "place_Å": "0.19 -1.91 -0.15", "from_the_nearest_atom_with_the_most_spin_Å": 1.93, "neighbours": "1 Ga at 1.89 Å, 1 Rh at 1.93 Å and 1 Zn at 2.06 Å", "spin_on_each_atom": {"HSE06": 0.096, "DD-PBE0": 0.096, "r²SCAN": 0.095, "PBEsol": 0.095}, "spin_in_its_sphere_in_HSE06": {"s": 0.005, "p": 0.072}, "isotropic_a_MHz": {"HSE06": -45.0, "DD-PBE0": -44.9, "r²SCAN": -49.8, "PBEsol": -39.0}, "core's_part_of_a_in_HSE06_MHz": 11.8, "axial_b_MHz": {"HSE06": -17.2, "DD-PBE0": -17.1, "r²SCAN": -16.8, "PBEsol": -15.4}, "principal_values_in_HSE06_MHz": [-79.3, -30.0, -25.7], "axis_of_b_in_HSE06": "-0.56 0.83 0.02", "quadrupole_coupling_eQVzz/h_MHz": {"HSE06": 7.9, "DD-PBE0": 7.9, "r²SCAN": 7.73, "PBEsol": 7.56}, "η_in_HSE06": 0.4}, {"nucleus": "⁶⁹Ga", "count": 2, "place_Å": "-1.58 3.01 0.08", "from_the_nearest_atom_with_the_most_spin_Å": 3.4, "neighbours": "5 O at 1.85 to 2.19 Å", "spin_on_each_atom": {"HSE06": 0.01, "DD-PBE0": 0.01, "r²SCAN": 0.011, "PBEsol": 0.012}, "spin_in_its_sphere_in_HSE06": {"s": 0.004, "p": 0.007, "d": 0.003}, "isotropic_a_MHz": {"HSE06": 64.4, "DD-PBE0": 64.6, "r²SCAN": 79.1, "PBEsol": 91.4}, "axial_b_MHz": {"HSE06": 5.89, "DD-PBE0": 5.91, "r²SCAN": 6.2, "PBEsol": 6.47}, "principal_values_in_HSE06_MHz": [76.2, 58.8, 58.2], "axis_of_b_in_HSE06": "0.21 0.96 0.18", "quadrupole_coupling_eQVzz/h_MHz": {"HSE06": -13.3, "DD-PBE0": -13.3, "r²SCAN": -12.5, "PBEsol": -11.9}, "η_in_HSE06": 0.8}, {"nucleus": "¹⁷O", "count": 1, "place_Å": "1.59 0.93 -0.20", "from_the_nearest_atom_with_the_most_spin_Å": 1.86, "neighbours": "1 Rh at 1.86 Å and 2 Zn at 2.06 Å", "spin_on_each_atom": {"HSE06": 0.106, "DD-PBE0": 0.106, "r²SCAN": 0.121, "PBEsol": 0.127}, "spin_in_its_sphere_in_HSE06": {"s": 0.002, "p": 0.086}, "isotropic_a_MHz": {"HSE06": -10.9, "DD-PBE0": -10.7, "r²SCAN": -19.0, "PBEsol": -6.69}, "core's_part_of_a_in_HSE06_MHz": 15.3, "axial_b_MHz": {"HSE06": -21.4, "DD-PBE0": -21.5, "r²SCAN": -21.7, "PBEsol": -21.9}, "principal_values_in_HSE06_MHz": [-53.8, 14.9, 6.05], "axis_of_b_in_HSE06": "-0.50 0.87 0.00", "quadrupole_coupling_eQVzz/h_MHz": {"HSE06": -9.27, "DD-PBE0": -9.26, "r²SCAN": -8.71, "PBEsol": -8.09}, "η_in_HSE06": 0.64}, {"nucleus": "⁶⁹Ga", "count": 1, "place_Å": "1.69 0.98 -2.47", "from_the_nearest_atom_with_the_most_spin_Å": 3.15, "neighbours": "4 O at 1.88 to 1.91 Å", "spin_on_each_atom": {"HSE06": -0.001, "DD-PBE0": -0.001, "r²SCAN": -0.002, "PBEsol": -0.001}, "isotropic_a_MHz": {"HSE06": -6.94, "DD-PBE0": -6.92, "r²SCAN": -12.8, "PBEsol": -13.5}, "axial_b_MHz": {"HSE06": 0.35, "DD-PBE0": 0.35, "r²SCAN": 0.29, "PBEsol": 0.3}, "principal_values_in_HSE06_MHz": [-7.33, -7.24, -6.25], "axis_of_b_in_HSE06": "-0.53 -0.31 0.79", "quadrupole_coupling_eQVzz/h_MHz": {"HSE06": 8.08, "DD-PBE0": 8.1, "r²SCAN": 8.09, "PBEsol": 8.56}, "η_in_HSE06": 0.94}, {"nucleus": "⁶⁷Zn", "count": 2, "place_Å": "1.72 2.96 0.14", "from_the_nearest_atom_with_the_most_spin_Å": 3.42, "neighbours": "4 O at 1.96 to 2.06 Å", "spin_on_each_atom": {"HSE06": 0.006, "DD-PBE0": 0.006, "r²SCAN": 0.009, "PBEsol": 0.011}, "spin_in_its_sphere_in_HSE06": {"s": 0.001, "p": 0.003, "d": 0.003}, "isotropic_a_MHz": {"HSE06": 4.21, "DD-PBE0": 4.31, "r²SCAN": 5.75, "PBEsol": 7.9}, "axial_b_MHz": {"HSE06": 0.99, "DD-PBE0": 1.0, "r²SCAN": 1.32, "PBEsol": 1.52}, "principal_values_in_HSE06_MHz": [6.2, 3.24, 3.18], "axis_of_b_in_HSE06": "0.07 0.97 0.21", "quadrupole_coupling_eQVzz/h_MHz": {"HSE06": 14.0, "DD-PBE0": 14.0, "r²SCAN": 14.7, "PBEsol": 15.1}, "η_in_HSE06": 0.48}, {"nucleus": "¹⁷O", "count": 1, "place_Å": "0.03 0.02 1.98", "from_the_nearest_atom_with_the_most_spin_Å": 1.99, "neighbours": "1 Rh at 1.99 Å and 3 In at 2.22 to 2.28 Å", "spin_on_each_atom": {"HSE06": 0.001, "DD-PBE0": 0.001, "r²SCAN": 0.003, "PBEsol": 0.005}, "spin_in_its_sphere_in_HSE06": {"p": -0.001}, "isotropic_a_MHz": {"HSE06": -1.34, "DD-PBE0": -1.35, "r²SCAN": -2.32, "PBEsol": -1.28}, "core's_part_of_a_in_HSE06_MHz": -0.12, "axial_b_MHz": {"HSE06": -1.91, "DD-PBE0": -1.91, "r²SCAN": -1.83, "PBEsol": -1.9}, "principal_values_in_HSE06_MHz": [-5.16, 2.42, -1.27], "quadrupole_coupling_eQVzz/h_MHz": {"HSE06": -4.52, "DD-PBE0": -4.49, "r²SCAN": -4.23, "PBEsol": -4.08}, "η_in_HSE06": 0.07}, {"nucleus": "¹¹⁵In", "count": 2, "place_Å": "0.09 3.87 3.13", "from_the_nearest_atom_with_the_most_spin_Å": 4.98, "neighbours": "6 O at 2.16 to 2.23 Å", "spin_on_each_atom": {"HSE06": 0.0, "DD-PBE0": 0.0, "r²SCAN": 0.0, "PBEsol": 0.0}, "isotropic_a_MHz": {"HSE06": 1.96, "DD-PBE0": 1.91, "r²SCAN": 2.68, "PBEsol": 4.36}, "axial_b_MHz": {"HSE06": 0.2, "DD-PBE0": 0.2, "r²SCAN": 0.2, "PBEsol": 0.21}, "principal_values_in_HSE06_MHz": [2.35, 1.77, 1.75], "axis_of_b_in_HSE06": "0.07 0.76 0.64", "quadrupole_coupling_eQVzz/h_MHz": {"HSE06": 189, "DD-PBE0": 189, "r²SCAN": 180, "PBEsol": 183}, "η_in_HSE06": 0.47}], "agreement_between_methods": {"about": "Each is against HSE06. The overlap is 1 − Σ|s − s′|/Σ(|s| + |s′|) over all atoms, and is 1 where their spins are the same. The counts and the mean are over the shells above that have a principal value of 5 MHz or more in HSE06, and the mean is of the changes' sizes, in the principal value whose axis lies nearest to that of HSE06's largest. DD-PBE0 has nearly HSE06's share of exact exchange in this host, so their agreement is little test.", "DD-PBE0": {"overlap_of_the_atoms'_spins": 1.0, "shells_with_the_same_sign_of_a": "7 of 7", "same_strongest_shell": true, "mean_change_in_the_largest_principal_value_percent": 1}, "r²SCAN": {"overlap_of_the_atoms'_spins": 0.96, "shells_with_the_same_sign_of_a": "7 of 7", "same_strongest_shell": false, "mean_change_in_the_largest_principal_value_percent": 26}, "PBEsol": {"overlap_of_the_atoms'_spins": 0.92, "shells_with_the_same_sign_of_a": "7 of 7", "same_strongest_shell": false, "mean_change_in_the_largest_principal_value_percent": 36}}, "host_crystal": {"space_group": "P2/m", "primitive_cell_Å": ["6.6346 0.0248 0.0275", "-1.6479 2.8543 0.0000", "1.6985 0.9806 8.6074"], "supercell_matrix": [[-2, -3, 1], [0, 3, -1], [-1, -3, -1]], "nearest_image_Å": 13.2}, "run_times": ["a rough start in PBEsol or PBEsol+U, an HSE06 relaxation, and the couplings in HSE06 and then in the three other methods, in VASP (168 atoms): 8,410 s on 32 vCPUs (AMD EPYC)."]}